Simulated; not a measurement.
{"step": "Si–Si + H₂ → Si–H + H–Si", "site": "a vacancy of O", "place": "0.1 Å into the amorphous SiO₂ from interface 1, strained Si₀.₅Ge₀.₅(001) under SiO₂", "stack": "SiO₂ on strained Si₀.₅Ge₀.₅(001)", "series": ["the reactions of one O vacancy (at O203, a vacancy of O) in a stack of SiO₂ on strained Si₀.₅Ge₀.₅(001), by the reagent", "the step Si–Si + H₂ → Si–H + H–Si, at the O vacancy of amorphous SiO₂ in a stack of SiO₂ on strained Si₀.₅Ge₀.₅(001), by its depth at interface 1, strained Si₀.₅Ge₀.₅(001) under SiO₂", "Si–Si + H₂ → Si–H + H–Si, at the vacancy that O203 leaves in a stack of SiO₂ on Si(001) (model 3), and in stacks of the same bonding, by the channel's share of Ge"], "model": "The clean cell has 208 atoms and is 10.9 × 10.9 Å in the plane. It repeats 18 Å of Si₀.₅Ge₀.₅ and 12 Å of amorphous SiO₂, with no vacuum. In the plane the Si₀.₅Ge₀.₅ has r²SCAN's lattice constant of Si (a = 5.444 Å). The alloy is ordered, but its atoms that bond to the film's anions are all Si, and so are those that bear H. Its band edges are those of a 16-atom cell, which in r²SCAN lay within 0.06 eV (about 10% of the gap) of the mean of six random 64-atom ones. The film is one small, fully bonded network of about 2.2 g/cm³, which stands in for the glass. The channel's atoms with one, two and three bonds to O number 2, 5 and 2 at interface 1, and 2, 5 and 0 at interface 2. The cell has the bonds of a model of SiO₂ on Si(001). That is one of 48 networks that were annealed by switching bonds under a model of springs, with six H atoms on chosen sorts of site. The learned potential PET-MAD relaxed the lowest, and r²SCAN chose among eight for a low energy, a clean gap, a small field in the channel and a usual density. The cell was aged until 47 anneals and pushes with PET-MAD proposed nothing that r²SCAN put 0.01 eV lower. r²SCAN then relaxed its atoms and its period. A real interface has many local structures, and this is only one. The disorder of so small a cell leaves a built-in field of about 0.5 V/nm in the film, in HSE06, which shifts its levels with depth.", "method": "Plane-wave PAW DFT in our DFT code, with waves that fade out about a cutoff of 510 eV and end at 561, the one k-point (¼, ¼, ¼) and 0.01 eV of Gaussian smearing. A model of springs sketched routes for this step, with its possible partners and the sides from which they meet. A learned potential followed those, and proposed 3 routes. The meta-GGA r²SCAN took a single point at each one's top, and relaxed the ends of the lowest 2, with all atoms free in a fixed lattice. It ran a climbing-image nudged elastic band of five inner images on 2 of them, and the one with about the lowest top is given, with a preference for the named bonds and for low ends. The screened hybrid HSE06 then relaxed that route's ends and band again. The values in the double range-separated hybrid HISS are single points on HSE06's structures. The values in r²SCAN+rVV10 and the GGA RPBE are single points on r²SCAN's structures. The periodic images of each stage's fitted dipole are removed by this study's own model of layered dielectrics. Every functional's start, top and end were solved with a search for lower electronic states. This is one step at one site of one model, and another mechanism can be lower. The energies have no vibrations, tunnelling or temperature.", "known_errors": "Against 10 measured activation energies of H₂'s reaction with dangling bonds and of the H's loss, with zero-point terms, HSE06 was 0.35 eV off on average (16% of their size). That missed our marks, but beat predicting no change between like cases. The others' mean misses were: HISS 0.36 eV (17%), r²SCAN 0.39 eV (18%). At the Si and Ge of a channel, its barriers counted from H₂ in the gas were on average 0.33 eV too low (21%), and its energies to free an H atom 0.48 eV too high (18%). Some of the measured barriers count from H₂ dissolved in the oxide, which could move that first error by 0.1 eV (6%) either way. Those are all in Si, SiGe, SiC or SiO₂, and no other material's, passivant's or step's energy was checked. In 162 cases drawn at random, a wider search from another seed found a top over 0.1 eV lower in r²SCAN for 11, by up to 1.05 eV (65% of its barrier). In 124 cases, VASP's r²SCAN barrier on the same structures differed by 0.01 eV on average (0.9%). A site alone was relaxed once from the clean stack's structure, with no search for lower forms. ", "notes": ["In HSE06 and r²SCAN the program warned that an end may lie above its minimum, which would make the barrier from it too low.", "In HSE06 the path dips at least 0.13 eV under its start on that side of the top, so the barrier from that dip is higher."], "conventions": "The reaction energy is the end's less the start's. Each is this route's own local minimum, with the reactants or the products side by side, and their lowest form can lie well under it. Atoms keep their numbers in the clean stack, but for added ones and the site's own H, which follow those, and z runs across the layers. Each near atom is given in one periodic image, so a bond may cross the cell's edge. An IAO charge is an atom's charge in our DFT code's intrinsic atomic orbitals.", "bonds_in_HSE06": {"broken": ["Si98–Si123", "H209–H210"], "formed": ["Si98–H210", "Si123–H209"]}, "barrier_eV": {"HSE06": 2.13, "HISS": 2.29, "RPBE": 2.17}, "reverse_barrier_eV": {"HSE06": 2.75, "HISS": 3.06, "RPBE": 2.4}, "reaction_energy_eV": {"HSE06": -0.62, "HISS": -0.77, "RPBE": -0.24}, "agreement_of_the_functionals": {"spread_of_the_barrier": "0.16 eV, or 8% of HSE06's barrier", "all_give_the_reaction_energy_one_sign": true}, "paths": {"HSE06": {"distance_along_it_angstrom": [0.0, 2.52, 4.66, 6.23, 8.13, 10.29, 12.75], "uncorrected_energy_eV": [0.0, 0.06, -0.13, -0.01, 0.2, 2.13, -0.62], "lengths_angstrom": {"Si98–Si123": [2.48, 2.47, 2.46, 2.46, 2.49, 3.03, 3.6], "Si98–H210": [2.98, 3.1, 4.15, 3.19, 2.62, 1.66, 1.47], "Si123–H209": [2.97, 3.48, 4.7, 4.41, 3.01, 1.87, 1.46], "H209–H210": [0.74, 0.74, 0.74, 0.74, 0.74, 0.98, 2.12]}}}, "rates": {"about": "Estimates as (kT/h) exp(−barrier/kT), with any zero-point term above, and with no entropy or tunnelling. They are for atoms that already lie as at that end, so the supply of a reactant isn't in them. A barrier under 0.15 eV has none, nor has a path with no top between its ends, or an end that is held or that lies over a dip. The isotope ratio is from the harmonic partition functions of the modes above. An error of 0.1 eV is a factor of 18 at 125 °C, and of 6 at 400 °C.", "forward at 125 °C": {"log10_per_second": {"RPBE": -14.3}, "spread_in_decades": 0.2, "rate_over_that_with_D_for_every_moving_H": 2.2}, "forward at 400 °C": {"log10_per_second": {"RPBE": -3.0}, "spread_in_decades": 0.2, "rate_over_that_with_D_for_every_moving_H": 2.1}, "reverse at 125 °C": {"log10_per_second": {"HSE06": -20.7, "HISS": -24.6, "RPBE": -16.2}, "spread_in_decades": 8.4, "rate_over_that_with_D_for_every_moving_H": 2.5}, "reverse at 400 °C": {"log10_per_second": {"HSE06": -6.7, "HISS": -9.0, "RPBE": -4.1}, "spread_in_decades": 4.9, "rate_over_that_with_D_for_every_moving_H": 1.9}}, "electrons_in_HSE06": {"gap of Si₀.₅Ge₀.₅, eV": 0.74, "start": {"iao_charges": {"H209": -0.03, "H210": 0.03, "Si123": 1.45, "Si98": 0.48}}, "top": {"iao_charges": {"H209": 0.04, "H210": -0.04, "Si123": 1.23, "Si98": 0.75}, "localised orbitals over the valence edge of Si₀.₅Ge₀.₅": [{"eV": -0.77, "spin": "both", "filling": 1.0, "largest_shares": {"Si123": 0.07, "Ge95": 0.07, "Si98": 0.05, "H209": 0.05}}]}, "end": {"iao_charges": {"H209": -0.21, "H210": -0.11, "Si123": 1.57, "Si98": 0.71}}}, "ends_in_HSE06": {"start": [{"atom": "H209", "bonds_angstrom": {"H210": 0.739}}, {"atom": "H210", "bonds_angstrom": {"H209": 0.739}}, {"atom": "Si123", "bonds_angstrom": {"O188": 1.613, "O171": 1.639, "O152": 1.65, "Si98": 2.476}, "bond_angles_degrees": [106.3, 106.6, 107.6, 110.1, 112.2, 113.7]}, {"atom": "Si98", "bonds_angstrom": {"O208": 1.688, "Ge95": 2.316, "Si90": 2.329, "Si123": 2.476}, "bond_angles_degrees": [98.7, 99.1, 106.8, 112.0, 117.0, 123.3]}], "end": [{"atom": "H209", "bonds_angstrom": {"Si123": 1.461}}, {"atom": "H210", "bonds_angstrom": {"Si98": 1.468}}, {"atom": "Si123", "bonds_angstrom": {"H209": 1.461, "O188": 1.61, "O171": 1.624, "O152": 1.633}, "bond_angles_degrees": [103.0, 104.7, 106.9, 107.3, 115.6, 119.8]}, {"atom": "Si98", "bonds_angstrom": {"H210": 1.468, "O208": 1.641, "Si90": 2.289, "Ge95": 2.323}, "bond_angles_degrees": [103.5, 103.5, 107.9, 108.8, 114.1, 118.2]}]}, "near_atoms_in_HSE06_angstrom": {"start": {"H210": [-0.11, 1.37, 1.28], "H209": [0.33, 0.96, 1.71], "Si98": [0.76, 0.45, -1.41], "O208": [-0.46, 1.52, -0.96], "O108": [-1.33, -1.39, -1.17], "O157": [-0.56, -1.19, 2.7], "O188": [1.81, -0.78, 1.64], "Si123": [2.42, -0.49, 0.18], "Si90": [-0.53, -1.07, -2.62], "Si127": [0.97, -1.67, 2.68], "Si99": [-1.71, 2.46, -1.48], "Si124": [-2.0, -0.69, 3.22], "O166": [-2.11, 0.94, 3.03], "O200": [1.12, 3.54, 1.12], "Ge95": [2.21, 1.63, -2.78], "O171": [2.98, -1.92, -0.38], "O172": [1.0, -3.22, 2.23], "O190": [-2.51, 3.08, -0.2], "O152": [3.71, 0.51, 0.39], "O183": [-0.6, 3.24, 3.08], "Si126": [-1.32, 2.04, 3.91], "Si117": [0.91, 3.67, 2.72], "Si81": [-1.96, 0.01, -4.22], "Ge103": [3.3, 3.19, -1.19], "H109": [-4.94, -0.03, -0.35], "O168": [-0.17, 1.2, 4.67], "O198": [1.91, 2.72, 3.56], "Si125": [4.33, 2.01, 0.67], "Si101": [3.66, -2.85, -1.55], "Ge84": [0.66, 2.78, -4.27], "O201": [4.09, 2.3, 2.27], "Si85": [3.43, 0.1, -4.18], "Si94": [4.78, -1.4, -2.99], "O173": [-5.27, -2.89, 2.05]}, "top, those over 0.1 Å from the start": {"H210": [0.0, 0.0, 0.0], "H209": [0.97, -0.15, -0.04], "Si98": [0.55, 0.54, -1.47], "O208": [-0.52, 1.75, -1.15], "O157": [-0.4, -1.1, 2.57], "O188": [2.08, -0.81, 1.73], "Si123": [2.77, -0.59, 0.26], "Si127": [1.1, -1.65, 2.68], "Si99": [-1.82, 2.63, -1.61], "Si124": [-1.86, -0.68, 3.13], "O166": [-2.02, 0.94, 2.97], "O171": [3.32, -2.09, -0.15], "O190": [-2.49, 3.21, -0.25], "O152": [4.06, 0.41, 0.54], "Ge103": [3.37, 3.11, -1.12], "H109": [-4.82, -0.05, -0.36], "Si125": [4.47, 1.97, 0.76], "Si101": [3.74, -2.9, -1.5]}, "end, those over 0.1 Å from the start": {"H210": [0.74, -0.23, -0.3], "H209": [2.79, 0.0, -0.81], "Si98": [0.42, 0.48, -1.55], "O208": [-0.68, 1.61, -1.09], "O108": [-1.39, -1.43, -1.29], "O157": [-0.37, -1.03, 2.47], "O188": [2.08, -0.72, 1.58], "Si123": [3.2, -0.65, 0.43], "Si90": [-0.68, -1.1, -2.79], "Si127": [1.13, -1.59, 2.56], "Si99": [-1.86, 2.58, -1.62], "Si124": [-1.81, -0.62, 3.08], "O166": [-1.98, 1.0, 2.95], "O200": [1.18, 3.47, 1.16], "Ge95": [2.14, 1.54, -2.69], "O171": [3.53, -2.18, -0.01], "O172": [1.15, -3.14, 2.11], "O190": [-2.48, 3.24, -0.28], "O152": [4.39, 0.32, 0.97], "Si81": [-2.08, 0.0, -4.33], "Ge103": [3.39, 2.95, -1.06], "H109": [-4.87, -0.02, -0.43], "O198": [1.95, 2.8, 3.64], "Si125": [4.59, 1.94, 0.91], "Si101": [3.76, -2.93, -1.45], "O201": [4.17, 2.46, 2.4], "O173": [-5.16, -2.79, 2.12]}}, "in_a_second_code_eV": {"about": "r²SCAN single points on the same structures, over the start and uncorrected.", "VASP 6.6.1": {"top": 2.14, "end": -0.55}, "our DFT code": {"top": 2.15, "end": -0.53}}, "run_times": ["r²SCAN relaxation in our DFT code (208 atoms): 57 s on 16 vCPUs (AMD EPYC).", "r²SCAN single point with a search for lower states in our DFT code, 5 runs (207 to 209 atoms): 112 to 369 s each on 16 vCPUs (AMD EPYC, Intel Xeon).", "searches for saddles and their ends with a learned potential, and not DFT (209 atoms): 74 s on one shared H100.", "r²SCAN single point in our DFT code, 3 runs (209 atoms): 73 to 81 s each on 16 vCPUs (Intel Xeon).", "r²SCAN relaxation of a reaction's end in our DFT code, 5 runs (207 to 209 atoms): 103 to 273 s each on 16 vCPUs (AMD EPYC, AMD EPYC 9755, Intel Xeon, Intel Xeon 6975P-C).", "r²SCAN elastic band in our DFT code, 2 runs (209 atoms): 1,154 to 1,585 s each on 16 vCPUs (AMD EPYC).", "HSE06 relaxation in our DFT code (208 atoms): 292 s on 16 vCPUs (AMD EPYC).", "HSE06 single point with a search for lower states in our DFT code (208 atoms): 31 s on one H200.", "HSE06 relaxation of a reaction's end in our DFT code, 3 runs (207 to 209 atoms): 236 to 459 s each on 16 vCPUs (AMD EPYC, AMD EPYC 9755, Intel Xeon 6975P-C).", "HSE06 elastic band in our DFT code (209 atoms): 2,582 s on 32 vCPUs (AMD EPYC).", "HSE06 single point with a search for lower states in our DFT code, 3 runs (209 atoms): 670 to 1,457 s each on 32 vCPUs (AMD EPYC, Intel Xeon).", "HSE06 single point with a search for lower states in our DFT code (207 atoms): 34 s on one H100.", "HISS single point with a search for lower states in our DFT code, 3 runs (209 atoms): 704 to 1,158 s each on 32 vCPUs (AMD EPYC, Intel Xeon).", "HISS single point with a search for lower states in our DFT code, 2 runs (207 to 208 atoms): 49 to 64 s each on one H100.", "RPBE single point with a search for lower states in our DFT code, 5 runs (207 to 209 atoms): 78 to 270 s each on 16 vCPUs (AMD EPYC, AMD EPYC 9755, Intel Xeon, Intel Xeon 6975P-C).", "r²SCAN+rVV10 single point with a search for lower states in our DFT code, 5 runs (207 to 209 atoms): 103 to 402 s each on 16 vCPUs (AMD EPYC, Intel Xeon, Intel Xeon 6975P-C).", "r²SCAN displacements of hydrogen in our DFT code, 3 runs (209 atoms): 246 to 288 s each on 16 vCPUs (AMD EPYC)."]}